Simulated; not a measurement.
{"formula": "Mg2SbN", "space_group": "R-3m", "property": "orbital make-up of the electronic states", "method": {"name": "r²SCAN, with Löwdin's projections of the states", "program": "our DFT code", "known_error": "In our tests on 61 crystals, our DFT code and VASP agreed within 0.05 eV on a centre and 1 point on a share nine times in ten, but another choice of orbitals often changes a share by 10 to 60% of itself, and typically moves a centre by 0.1 eV, or by 0.3 for an early metal's d and 0.7 for a metal's p."}, "notes": ["Our DFT code projects the states on free atoms' orbitals, made orthogonal by Löwdin's method, and our own script averages over energy, so counts and shares are approximate.", "A shell's centre is the mean energy of the middle 80% of its filled states, over all its element's atoms, and its marks are the means around their 10% and 90% points. Its count includes its share of the bonds, so a formally empty shell has one too.", "What a shell has below the lowest energy that is counted, as in the 2s bands of N, O and F, is left out, so its count can be short.", "Energies are from the Fermi level, and states are counted down to −12 eV, or −17 for Sb 5s. A shell may have gaps between its marks, so its centre is a mean and needn't be a level. Weight in a distant band can pull a mark far out, and the centre too.", "Densities of states are of both spins, and are converged to about 5%, except beside narrow peaks and in dips. Those at the Fermi level are averaged over about 0.1 eV, so beside a steep edge they take in its tail.", "The rest of the states lies in shells that aren't named, such as most elements' outer s, or in no orbital, as between the atoms. Most metals' empty p shells aren't projected on, so their neighbours' counts and shares take in part of that weight.", "These states are calculated without spin–orbit coupling, which would split Sb 5p."], "values": {"filled_shells": {"Sb 5s": {"electrons_per_atom": 1.9, "centre_eV": -8.99, "lower_mark_eV": -11.6, "upper_mark_eV": -3.9}, "Sb 5p": {"electrons_per_atom": 3.7, "centre_eV": -2.77, "lower_mark_eV": -6.7, "upper_mark_eV": -0.6}, "N 2p": {"electrons_per_atom": 5.1, "centre_eV": -2.29, "lower_mark_eV": -4.3, "upper_mark_eV": -0.9}}, "states_at_the_fermi_level_per_eV_per_atom": 0.1, "mean_states_per_eV_per_atom_in_ranges_from_the_fermi_level": {"−1.5 to 0 eV": 0.5, "−0.3 to 0 eV": 0.1, "0 to 0.3 eV": 0.098, "0 to 1.5 eV": 0.1}, "shares_at_the_fermi_level_percent": {"Sb 5p": 82, "Sb 5s": 8, "N 2p": 4, "the rest": 6}, "states_at_the_fermi_level_per_eV_per_atom_of_its_element": {"Sb 5s": 0.035, "Sb 5p": 0.33, "N 2p": 0.016}}, "structure": {"cell": {"a": 3.25, "c": 21.877}, "sites": [["Mg", "6c", 0, 0, 0.2129], ["Sb", "3a", 0, 0, 0], ["N", "3b", 0, 0, 0.5]], "relaxed_in": "r²SCAN", "starting_structure": "a calculated one from the Alexandria database"}, "ground_state": {"method": "r²SCAN", "program": "our DFT code", "energy_above_hull_meV_per_atom": 35, "magnetic_order": "none"}, "notes_on_the_results": {"notes": ["Within 1.5 eV of the Fermi level the density of states, per eV and atom and averaged over about 0.1 eV, is highest (0.84) at −1.35 eV. It stays above half of that from −2.53 to −0.58 eV, which reaches beyond those 1.5 eV. Within 1.5 eV of the Fermi level it is lowest (0.098) at +0.25 eV."]}, "run_times": {"this_property": ["Our DFT code, r²SCAN single point with density of states (4 atoms, 13×13×13 k-mesh, 23×23×23 k-mesh for the density of states): 10 s on 16 vCPUs (AMD EPYC)."]}}